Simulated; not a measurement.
{"formula": "CsCdPuTe3", "space_group": "Cmcm", "property": "orbital make-up of the electronic states", "method": {"name": "r²SCAN+rVV10, with Löwdin's projections of the states", "program": "our DFT code", "known_error": "In our tests on 61 crystals, our DFT code and VASP agreed within 0.05 eV on a centre and 1 point on a share nine times in ten, but another choice of orbitals often changes a share by 10 to 60% of itself, and typically moves a centre by 0.1 eV, or by 0.3 for an early metal's d and 0.7 for a metal's p."}, "notes": ["Our DFT code projects the states on free atoms' orbitals, made orthogonal by Löwdin's method, and our own script averages over energy, so counts and shares are approximate.", "A shell's centre is the mean energy of the middle 80% of its filled states, over all its element's atoms, and its marks are the means around their 10% and 90% points. Its count includes its share of the bonds, so a formally empty shell has one too.", "In our tests against measurement (in arXiv:1505.05245 and arXiv:2007.11150), r²SCAN put the d states of Zn and Cd 1.6 to 3.2 eV too high.", "Energies are from the valence-band top, and states are counted down to −12 eV, or −17 for Cs 5p, Cd 4d, Pu 6d, Te 5s and Te 5p. A shell may have gaps between its marks, so its centre is a mean and needn't be a level. Weight in a distant band can pull a mark far out, and the centre too.", "In reality the 5f states of Pu are much changed by spin–orbit coupling and by correlation, which are left out, so their figures are only a rough guide.", "The shares of the highest filled and the lowest empty state are means over any states that are degenerate with them. Those within 0.3 eV can differ, since a flatter band nearby can outweigh that state.", "The rest of the states lies in shells that aren't named, such as most elements' outer s, or in no orbital, as between the atoms. Most metals' empty p shells aren't projected on, so their neighbours' counts and shares take in part of that weight.", "The empty d shell of Cs isn't projected on, so the other atoms' shares take in part of that weight.", "The d shell of Pu is wide enough to take in part of the neighbours' states, so its weight in the filled states can be too high.", "These states are calculated without spin–orbit coupling, which would split Cs 5p and Te 5p.", "The remaining notes are on the crystal's structure and ground state.", "A partly filled 5f shell has several states in r²SCAN, and a calculation can end in one that is up to 0.1 eV per atom above the lowest, with another gap and another ranking of the magnetic orders.", "r²SCAN+rVV10 can choose the wrong magnetic order, or give one to a crystal that really has none."], "caution": "The crystal's structure or ground state is in some doubt; see the notes after the results.", "structure": {"cell": {"a": 4.57, "b": 16.676, "c": 11.934}, "sites": [["Cs", "4c", 0, 0.2523, 0.25], ["Cd", "4c", 0, 0.5405, 0.25], ["Pu", "4a", 0, 0, 0], ["Te", "4c", 0, 0.9349, 0.25], ["Te", "8f", 0, 0.3734, 0.549]], "relaxed_in": "r²SCAN+rVV10", "starting_structure": "a calculated one from the Open Quantum Materials Database"}, "values": {"filled_shells": {"Cs 5p": {"electrons_per_atom": 6.0, "centre_eV": -8.88, "lower_mark_eV": -9.1, "upper_mark_eV": -8.6}, "Cd 4d": {"electrons_per_atom": 10.0, "centre_eV": -8.92, "lower_mark_eV": -9.4, "upper_mark_eV": -8.7}, "Pu 6d": {"electrons_per_atom": 2.2, "centre_eV": null, "lower_mark_eV": null, "upper_mark_eV": -1.6}, "Pu 5f": {"electrons_per_atom": 5.4, "centre_eV": -0.83, "lower_mark_eV": -1.8, "upper_mark_eV": -0.3}, "Te 5s": {"electrons_per_atom": 1.7, "centre_eV": -10.77, "lower_mark_eV": -11.4, "upper_mark_eV": -8.1}, "Te 5p": {"electrons_per_atom": 4.7, "centre_eV": -2.12, "lower_mark_eV": -3.8, "upper_mark_eV": -1.1}}, "shares_within_0.3_eV_of_the_valence_band_top_percent": {"Pu 5f": 89, "Te 5p": 9, "the rest": 1}, "shares_within_0.3_eV_of_the_conduction_band_bottom_percent": {"Pu 5f": 88, "Te 5p": 8, "Pu 6d": 2, "the rest": 2}, "shares_of_the_highest_filled_state_percent": {"Te 5p": 56, "Pu 5f": 41, "Cd 4d": 1, "the rest": 2}, "shares_of_the_lowest_empty_state_percent": {"Pu 5f": 93, "Te 5p": 3, "the rest": 3}, "other_spins_edge_below_the_valence_band_top_eV": 0.64, "other_spins_edge_above_the_conduction_band_bottom_eV": 1.24, "top_and_bottom_have_opposite_spins": false}, "ground_state": {"method": "r²SCAN+rVV10", "program": "our DFT code", "energy_above_hull_meV_per_atom": 0, "magnetic_order": "ferromagnetic", "kind_of_order_is_decided_in_this_method": false}, "notes_on_the_results": {"notes": ["Part of Pu 6d lies far down, among the s bands, which pull its lower mark down to −10.9 eV, and can pull its centre too, which comes out at −3.81 eV, so neither is given as a value.", "The highest energy at which Cs 5p holds most of the states is −8.74 eV, with no empty range between that and the next filled states.", "The remaining notes are on the crystal's structure and ground state.", "The ground state's moments on plutonium are the spins alone, without the orbital moments that spin–orbit coupling brings. The real moments on plutonium, and their order, may be quite different, or they may vanish.", "The magnetic order is undecided, since the lowest states are too close to rank with confidence.", "The gap depends on the order: in r²SCAN+rVV10 and on the same k-points, another state, with opposed spins and no net moment, has a gap that is 0.07 eV wider.", "In r²SCAN+rVV10, a gap as narrow as this crystal's is often half the real one, or less."]}, "run_times": {"this_property": ["Our DFT code, r²SCAN+rVV10 single point with density of states (12 atoms, 147 k-points, 845-point k-mesh for the density of states, spin-polarised): 4.7 min on 16 vCPUs (Intel Xeon)."]}}